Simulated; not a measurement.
{"formula": "K2EuSiSe5", "space_group": "P2_1/c", "property": "the band gap in LAK, TASK, mTASK or HLE17, semilocal stand-ins for a hybrid", "method": {"name": "a meta-GGA made for gaps, starting from the crystal as relaxed in r²SCAN+rVV10", "program": "VASP 6.6.1", "settings": {"functional": "HLE17"}, "run_in": "HLE17", "in_general": "Each meta-GGA is self-consistent on the ground state's structure and magnetic order, without spin–orbit coupling. Against measured gaps, our mean signed errors for s–p semiconductors and for insulators over 4.5 eV were: TASK +0.1 and −0.5 eV, mTASK +0.4 and +0.5, LAK −0.2 and −2.4, HLE17 −0.3 and −1.7, and r²SCAN −0.6 and −2.5. All were low for oxides with empty d shells, and TASK averaged −0.7 in oxides and fluorides. VASP gives the levels, and our own scripts find the band edges. Any check in GPAW calls Libxc through a wrapper of our own for LAK and HLE17, and makes some of its PAW files afresh.", "caveats": ["In an insulator, potentials of this kind put the f levels of Eu too near the Fermi level. So a real gap that involves them usually comes out too small, and is often missing where the shell holds electrons.", "HLE17's authors scaled its exchange and correlation empirically, partly to match semiconductors' measured band gaps, and this crystal may have been among those used."]}, "notes": ["In an insulator, potentials of this kind put the f levels of Eu too near the Fermi level. So a real gap that involves them usually comes out too small, and is often missing where the shell holds electrons."], "structure": {"cell": {"a": 11.621, "b": 9.776, "c": 8.822, "beta": 91.28}, "sites": [["K", "4e", 0.0535, 0.1985, 0.0364], ["K", "4e", 0.196, 0.5555, 0.8681], ["Eu", "4e", 0.4855, 0.2308, 0.1004], ["Si", "4e", 0.2525, 0.02, 0.792], ["Se", "4e", 0.0739, 0.5141, 0.1941], ["Se", "4e", 0.2466, 0.6293, 0.496], ["Se", "4e", 0.2868, 0.2406, 0.8531], ["Se", "4e", 0.3997, 0.5393, 0.1376], ["Se", "4e", 0.4151, 0.5629, 0.6652]], "relaxed_in": "r²SCAN+rVV10", "starting_structure": "a measured one from the Crystallography Open Database"}, "values": {"band_gap_in_HLE17_in_eV": 2.02, "excess_of_the_least_direct_gap_over_the_band_gap_in_HLE17_in_eV": 0.04}, "notes_on_the_results": {"notes": ["Band gap in HLE17, by VASP, on the structure and in the magnetic order that r²SCAN+rVV10 gave: 2.02 eV, indirect, from a point near k = (0.08, 0.39, 0) to a point near k = (0.28, 0, 0.28). Both edges belong to the majority spin. The least direct gap within one spin is 2.07 eV, at a point near k = (0.22, 0, 0.35). Here k is in the reciprocal axes of the conventional cell.", "Band gap in r²SCAN+rVV10 itself, by our DFT code in the ground state: 0.43 eV, direct, at a point near k = (0.3, 0, 0.25).", "Moments within atomic spheres in HLE17: Eu 6.98 μB (r²SCAN+rVV10 has 6.83)."]}, "run_times": {"this_calculation": ["VASP, HLE17 ground state and band-edge search, including its r²SCAN start (36 atoms, 24 k-points, spin-polarised): 2.4 h on 60 vCPUs (AMD EPYC)."]}}